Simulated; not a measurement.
{"material": "amorphous SiO₂/largely crystalline HfO₂ with an oxide layer of 75% Lu and 25% Dy", "family": "dipole layers between amorphous silica and largely crystalline hafnia", "design": {"dopant": "Dy", "codopant": "Lu", "share": 75}, "added_cations_1e14_per_cm2": {"Dy": 1.81, "Lu": 5.44}, "method": "Learned potentials made this structure. NEP89 quenched the two films, and PET-MAD relaxed them, and then, with every mass set to 25 u, melted the middle of the stack at 5000 K, held it at 3200 K for 4.5 ps, cooled it to 1400 K in 9 ps and then to 100 K, and relaxed it. r²SCAN in our DFT code at 500 eV (PAW, Γ point, dipole correction) then relaxed it for up to 12 steps, towards 0.12 eV/Å. Atoms tagged 0 stayed where the potentials put them, and those tagged 2 moved as one body. The undoped stacks' and crystalline oxides' values were calculated beforehand in our DFT code, with the same PAW files. A threshold shift is the vacuum step of a blank, which is the same stack with a layer of HfO₂, less this stack's. The learned potential is poor for open 4f shells, so it melted Y in place of Dy, and only the DFT relaxation tells the two apart. There Dy is trivalent, with its 4f electrons held in the core, so their levels are left out of the gap.", "check_against_measurements": "This method missed its check: for six elements, differences between mean shifts were 0.32 V off, where 0.25 was allowed and predicting no change gives 0.44. That supports a large change's direction, and not its size. The other quantities are unchecked. Measured with Dy alone, in other stacks: about −0.25 V from a 1 nm cap, of which an unknown share reached the interface (Van Elshocht et al., Journal of Vacuum Science and Technology B 27, 209, 2009). No measured shift was compared for Lu.", "limits": "There is no silicon channel, gate metal or fixed charge, and the layer was put at the interface by hand. The potentials have no explicit long-range electrostatics. PET-MAD's energies favour large dipoles more than r²SCAN's do, so it probably exaggerates differences between layers. The slab's free faces can set its gap. The melt's height is fixed by an assumed volume for each oxide, which the added thickness mostly repeats.", "note": "This is one small glass. Its step scatters from glass to glass by 0.6 to 1.2 V, depending on the layer, so only the mean of many is a prediction. A state's shares are as our DFT code divides it among the atoms, and another division would give other shares.", "caution": "Some of these results are doubtful; see the notes after them.", "zero_of_the_shifts": "The blank only adds HfO₂ to HfO₂, which should shift nothing, yet its vacuum step lies 0.26 ± 0.05 V from that of the stack with no layer, for an unknown cause. So the zero of these shifts is unsure by about that much, and those from the blank were mostly more negative than the measured ones.", "threshold_shift_of_all_cells_V": {"mean": -0.384, "standard_error": 0.072, "cells": 127, "mean_from_the_stack_with_no_layer": -0.117}, "r2SCAN": {"vacuum_step_hafnia_less_silica_eV": -1.773, "slab_gap_eV": 3.118, "highest_filled_state_shares": {"O": 0.9, "Si": 0.01, "Hf": 0.02, "Lu": 0.07, "Dy": 0.0}, "lowest_empty_state_shares": {"O": 0.45, "Si": 0.01, "Hf": 0.53, "Lu": 0.01, "Dy": 0.0}, "threshold_shift_V": 0.602, "largest_force_left_eV_per_angstrom": 0.342, "dopants": {"Dy": {"effective_coordination_number": 5.51, "oxygen_bond_angstrom": 2.274, "share_of_its_oxygens_on_Si": 0.55, "share_of_its_oxygens_on_Hf": 0.55}, "Lu": {"effective_coordination_number": 4.79, "oxygen_bond_angstrom": 2.188, "share_of_its_oxygens_on_Si": 0.58, "share_of_its_oxygens_on_Hf": 0.46}}, "Si_O_Si_bridges": 38, "oxygens_on_one_Si": 19, "O_O_bonds": 0}, "structure_from_the_learned_potentials": {"cell_angstrom": [10.5, 10.5, 29.0], "elements": "O O O O O Si Si O O O O O O O Si O O Si O O O Si Si Si Si O O Si O O O Si O Si O O O O O O O Si O O O Si O Si O O Si Si O O Si O Si O O Si Si O O O Si O Si O O Si O Si Hf Hf Hf Hf Hf O O O O Hf O O Hf O Hf Hf Hf O O O O Hf O Hf O O O O O O O O O O O O O O O Hf Hf O Hf O Hf O O O Hf O Hf O O O O Hf O Hf O Hf Hf Hf O O O O O O O O O Hf O O O O O Lu O O O O Dy O Lu Lu Lu Lu Lu O Dy O", "tags": "11101111001111100001111010001011000001101101100001000001001011000110000121212121212221212211122211122221221121121221221211112211111121221221221111111111111111111111", "positions_angstrom": [[3.378, 9.346, 13.171], [2.324, 7.877, 10.628], [3.07, 3.738, 12.249], [6.349, 4.383, 5.728], [6.806, 8.732, 9.438], [5.364, 8.164, 16.741], [9.764, 5.927, 13.282], [4.696, 4.992, 10.525], [3.03, 7.819, 6.08], [0.044, 4.913, 8.459], [0.089, 0.377, 9.784], [8.193, 3.391, 15.319], [7.178, 5.259, 11.363], [8.561, 2.785, 12.635], [3.247, 0.417, 12.625], [4.617, 9.996, 6.249], [5.6, 1.878, 5.734], [1.66, 4.864, 8.515], [2.139, 3.711, 7.483], [8.203, 5.728, 13.643], [5.636, 5.259, 13.807], [8.424, 2.267, 14.188], [2.402, 8.412, 9.188], [7.954, 4.515, 5.992], [6.244, 4.941, 10.045], [3.749, 8.804, 8.429], [10.024, 2.492, 7.414], [2.183, 3.877, 5.862], [6.531, 3.339, 9.694], [4.959, 3.397, 7.808], [0.127, 10.153, 12.383], [9.704, 3.297, 11.564], [3.728, 3.622, 5.432], [8.817, 10.15, 6.129], [9.662, 0.844, 5.397], [1.021, 2.878, 5.266], [1.15, 9.013, 8.427], [7.439, 0.984, 14.323], [6.509, 6.148, 9.001], [2.187, 6.271, 7.92], [10.306, 4.667, 12.303], [3.531, 3.865, 10.753], [5.723, 0.973, 8.207], [9.606, 8.428, 9.861], [2.328, 0.346, 11.238], [6.803, 7.678, 8.279], [1.872, 5.429, 5.453], [10.202, 9.527, 8.911], [5.679, 7.827, 7.11], [4.709, 1.017, 12.743], [5.149, 3.364, 6.18], [10.038, 2.383, 5.786], [9.385, 9.998, 7.63], [8.171, 4.303, 7.608], [5.798, 0.552, 6.625], [4.099, 2.467, 10.034], [9.48, 3.697, 8.356], [8.848, 3.365, 5.246], [2.235, 4.49, 9.94], [4.233, 8.568, 6.915], [6.784, 5.838, 12.856], [9.262, 3.389, 9.977], [7.244, 10.468, 6.245], [8.555, 5.945, 5.476], [9.135, 7.288, 6.195], [7.899, 9.701, 12.353], [5.363, 2.407, 9.002], [8.223, 7.359, 7.554], [0.26, 7.228, 6.373], [1.817, 6.752, 6.408], [8.934, 8.699, 5.394], [0.699, 0.666, 11.252], [1.01, 1.376, 23.318], [4.985, 4.704, 19.435], [3.605, 3.126, 22.233], [0.24, 8.088, 19.338], [8.853, 6.626, 22.209], [0.698, 3.071, 18.812], [2.489, 4.874, 21.937], [9.384, 4.998, 17.834], [7.734, 4.877, 21.925], [3.174, 2.798, 16.717], [4.976, 3.13, 23.706], [7.418, 10.12, 23.743], [6.27, 1.374, 23.329], [6.103, 2.758, 19.352], [3.606, 6.628, 22.23], [7.672, 1.489, 19.524], [8.851, 10.126, 22.208], [2.162, 3.123, 23.754], [8.888, 1.637, 17.984], [5.059, 2.368, 16.128], [4.525, 6.685, 19.892], [6.27, 4.876, 23.326], [10.22, 3.125, 23.684], [1.015, 4.873, 23.319], [9.386, 7.873, 17.847], [8.912, 3.073, 20.159], [0.177, 5.874, 14.644], [5.015, 1.382, 21.747], [5.016, 8.376, 21.746], [7.419, 6.626, 23.74], [2.161, 6.626, 23.746], [3.75, 9.977, 20.049], [7.735, 8.375, 21.922], [10.262, 1.379, 21.728], [3.756, 3.215, 20.233], [1.153, 9.95, 19.622], [10.263, 8.38, 21.73], [6.187, 0.039, 19.447], [9.978, 7.334, 12.523], [6.272, 8.373, 23.324], [8.016, 6.467, 18.3], [7.418, 3.127, 23.742], [1.014, 8.377, 23.317], [6.493, 7.959, 17.976], [3.604, 10.129, 22.229], [4.974, 10.129, 23.701], [0.705, 0.541, 17.358], [2.16, 10.126, 23.75], [2.457, 10.0, 17.921], [8.838, 6.501, 20.063], [4.581, 1.44, 19.691], [3.936, 4.284, 17.851], [10.221, 6.627, 23.684], [4.974, 6.627, 23.706], [3.121, 1.455, 18.388], [5.189, 8.602, 19.615], [4.226, 8.815, 17.77], [1.226, 0.756, 15.2], [3.024, 0.42, 16.104], [10.374, 4.684, 19.624], [8.852, 3.126, 22.21], [0.074, 1.126, 19.235], [2.487, 1.378, 21.934], [10.263, 4.874, 21.732], [8.999, 10.465, 20.042], [2.49, 8.379, 21.936], [5.013, 4.88, 21.747], [8.703, 8.499, 15.118], [10.218, 10.132, 23.683], [7.734, 1.375, 21.931], [6.489, 5.182, 18.104], [9.01, 9.928, 13.849], [5.532, 9.133, 15.468], [1.006, 6.311, 19.612], [4.994, 6.78, 16.021], [0.705, 9.34, 14.746], [1.27, 2.809, 15.885], [9.803, 3.138, 16.734], [0.408, 2.22, 11.606], [1.405, 8.282, 17.637], [2.273, 1.252, 13.639], [3.451, 4.266, 15.327], [5.302, 0.702, 14.76], [2.684, 6.718, 13.489], [10.456, 7.758, 15.928], [2.15, 4.702, 13.811], [1.489, 8.291, 12.578], [7.953, 8.153, 11.105], [4.598, 7.555, 13.889], [6.305, 7.364, 12.569], [5.548, 4.584, 15.912], [9.803, 1.413, 14.627]]}, "structure_after_r2SCAN": {"cell_angstrom": [10.5, 10.5, 29.0], "elements": "O O O O O Si Si O O O O O O O Si O O Si O O O Si Si Si Si O O Si O O O Si O Si O O O O O O O Si O O O Si O Si O O Si Si O O Si O Si O O Si Si O O O Si O Si O O Si O Si Hf Hf Hf Hf Hf O O O O Hf O O Hf O Hf Hf Hf O O O O Hf O Hf O O O O O O O O O O O O O O O Hf Hf O Hf O Hf O O O Hf O Hf O O O O Hf O Hf O Hf Hf Hf O O O O O O O O O Hf O O O O O Lu O O O O Dy O Lu Lu Lu Lu Lu O Dy O", "tags": "11101111001111100001111010001011000001101101100001000001001011000110000121212121212221212211122211122221221121121221221211112211111121221221221111111111111111111111", "positions_angstrom": [[3.647, 9.187, 12.791], [2.338, 7.662, 10.522], [3.194, 3.832, 12.24], [6.349, 4.383, 5.728], [6.785, 8.8, 9.38], [6.055, 8.251, 16.366], [9.848, 5.744, 13.243], [4.75, 5.006, 10.46], [3.03, 7.819, 6.08], [0.044, 4.913, 8.459], [0.07, 0.397, 9.726], [8.42, 3.371, 15.141], [7.297, 5.18, 11.265], [8.684, 2.562, 12.535], [3.54, 0.232, 12.195], [4.617, 9.996, 6.249], [5.6, 1.878, 5.734], [1.66, 4.864, 8.515], [2.139, 3.711, 7.483], [8.255, 5.726, 13.586], [5.676, 5.217, 13.585], [8.671, 2.142, 14.121], [2.395, 8.357, 9.151], [7.954, 4.515, 5.992], [6.295, 4.912, 9.986], [3.749, 8.804, 8.429], [10.024, 2.492, 7.414], [2.183, 3.877, 5.862], [6.553, 3.308, 9.658], [4.959, 3.397, 7.808], [0.271, 10.099, 12.264], [9.788, 3.159, 11.475], [3.728, 3.622, 5.432], [8.817, 10.15, 6.129], [9.662, 0.844, 5.397], [1.021, 2.878, 5.266], [1.15, 9.013, 8.427], [7.722, 0.866, 14.405], [6.544, 6.178, 9.012], [2.187, 6.271, 7.92], [10.256, 4.581, 12.149], [3.57, 3.905, 10.714], [5.723, 0.973, 8.207], [9.622, 8.414, 9.864], [2.422, 0.14, 10.939], [6.803, 7.678, 8.279], [1.872, 5.429, 5.453], [10.202, 9.527, 8.911], [5.679, 7.827, 7.11], [5.016, 0.808, 12.238], [5.149, 3.364, 6.18], [10.038, 2.383, 5.786], [9.385, 9.998, 7.63], [8.171, 4.303, 7.608], [5.798, 0.552, 6.625], [4.09, 2.484, 10.022], [9.48, 3.697, 8.356], [8.848, 3.365, 5.246], [2.25, 4.499, 9.938], [4.233, 8.568, 6.915], [6.872, 5.806, 12.707], [9.281, 3.268, 9.927], [7.244, 10.468, 6.245], [8.555, 5.945, 5.476], [9.135, 7.288, 6.195], [8.116, 9.574, 12.478], [5.36, 2.396, 8.995], [8.223, 7.359, 7.554], [0.26, 7.228, 6.373], [1.817, 6.752, 6.408], [8.934, 8.699, 5.394], [0.821, 0.617, 11.133], [1.936, 1.543, 22.892], [5.919, 4.876, 19.074], [4.53, 3.294, 21.808], [1.068, 8.348, 18.998], [9.778, 6.793, 21.784], [1.718, 3.351, 18.268], [3.414, 5.042, 21.512], [10.267, 5.291, 17.395], [8.659, 5.044, 21.5], [3.545, 3.153, 16.545], [5.901, 3.298, 23.281], [8.343, 10.288, 23.318], [7.195, 1.542, 22.904], [7.017, 2.936, 18.991], [4.531, 6.795, 21.805], [8.546, 1.628, 19.089], [9.776, 10.293, 21.783], [3.087, 3.291, 23.329], [9.731, 1.879, 17.571], [5.181, 2.565, 15.542], [5.41, 6.854, 19.525], [7.196, 5.043, 22.901], [11.145, 3.293, 23.259], [1.94, 5.041, 22.894], [10.225, 8.165, 17.564], [9.944, 3.199, 19.72], [0.228, 5.38, 14.596], [5.94, 1.55, 21.322], [5.941, 8.544, 21.321], [8.344, 6.794, 23.315], [3.086, 6.794, 23.321], [4.656, 10.177, 19.685], [8.66, 8.543, 21.497], [11.188, 1.547, 21.303], [4.635, 3.35, 19.825], [2.002, 10.199, 19.218], [11.188, 8.547, 21.304], [7.068, 0.209, 18.97], [10.306, 7.179, 12.703], [7.197, 8.541, 22.899], [8.845, 6.725, 17.838], [8.344, 3.294, 23.317], [1.939, 8.544, 22.892], [7.271, 8.149, 17.523], [4.529, 10.296, 21.804], [5.9, 10.296, 23.276], [1.519, 0.789, 17.008], [3.085, 10.294, 23.325], [3.25, 10.105, 17.488], [9.624, 6.648, 19.64], [5.452, 1.61, 19.24], [4.836, 4.386, 17.557], [11.146, 6.794, 23.259], [5.9, 6.795, 23.281], [4.046, 1.533, 17.882], [6.058, 8.791, 19.204], [4.995, 8.938, 17.449], [1.68, 0.828, 14.9], [3.538, 0.208, 15.589], [11.248, 4.902, 19.156], [9.777, 3.294, 21.784], [0.946, 1.419, 18.835], [3.412, 1.546, 21.509], [11.188, 5.042, 21.306], [9.888, 10.635, 19.621], [3.415, 8.547, 21.511], [5.938, 5.048, 21.322], [9.209, 8.246, 15.119], [11.144, 10.299, 23.258], [8.659, 1.543, 21.506], [7.358, 5.356, 17.712], [9.283, 9.806, 13.923], [5.964, 9.153, 15.039], [1.826, 6.532, 19.228], [5.625, 6.825, 15.802], [0.994, 9.444, 14.551], [1.788, 2.958, 15.345], [10.32, 3.492, 16.147], [0.587, 2.18, 11.511], [2.193, 8.421, 17.25], [2.667, 1.123, 13.245], [3.723, 4.757, 15.391], [5.469, 0.727, 14.353], [2.584, 6.92, 13.852], [11.216, 7.693, 15.621], [2.365, 4.755, 13.873], [1.626, 8.3, 12.427], [7.907, 8.22, 11.037], [4.73, 7.517, 13.827], [6.382, 7.322, 12.409], [6.114, 4.621, 15.658], [10.134, 1.447, 14.514]]}, "notes_on_the_results": {"known_limit": "Where our DFT code holds a lanthanide's 4f shell in the core, it uses pslibrary's PAW files with an added f projector. That projector was set by agreement with VASP, so a repeat in VASP isn't wholly independent. "}, "run_times": ["melt and quench of 2 cells with the learned potential PET-MAD, 64 runs (164 atoms): 2,667 to 5,602 s each on 4 vCPUs (AMD EPYC, Intel Xeon).", "r²SCAN relaxation in our DFT code, 127 runs (164 atoms): 112 to 2,844 s each on 16 vCPUs (AMD EPYC, Intel Xeon).", "HSE06 single point in our DFT code, 4 runs (164 atoms): 563 to 2,771 s each on 16 vCPUs (AMD EPYC, Intel Xeon)."]}